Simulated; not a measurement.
{"formula": "NaAgPuBr6", "space_group": "P-31c", "property": "refractive index and optical absorption", "method": {"name": "r²SCAN+rVV10 by independent particles, moved to HSE06's gap, without excitons, local fields, phonons or spin–orbit coupling", "program": "dft", "known_error": "We have no test on magnets, and in our tests on 54 other crystals with direct gaps over 1.2 eV, it missed the refractive index measured below the gap by 3% on average."}, "notes": ["Spin–orbit coupling, which is left out, splits a partly filled f shell, and may change the gap and this spectrum markedly.", "The onsets share the error of HSE06's gap. We have no test on such magnets, and in our tests on four magnetic dioxides of actinides HSE06 missed the measured gap by 0.3 eV on average.", "The remaining notes are on the crystal's structure and ground state.", "A partly filled 5f shell has several states in r²SCAN, and a calculation can end in one that is up to 0.1 eV per atom above the lowest, with another gap and another ranking of the magnetic orders.", "r²SCAN puts the filled 5f levels of plutonium too high and the empty ones too low, so the real gap may be much wider than r²SCAN's, as it was by 1.5 to 2 eV in our tests of three dioxides.", "r²SCAN+rVV10 can choose the wrong magnetic order, or give one to a crystal that really has none."], "caution": "Some of these results are doubtful; see the notes after them.", "values": {"refractive_index_at_long_wavelengths": 2.12, "electronic_permittivity": 4.51, "refractive_index_at_589_nm": 2.48, "refractive_index_at_589_nm_by_polarisation": {"across c": 2.58, "along c": 2.27}, "birefringence_at_long_wavelengths": 0.084, "birefringence_at_589_nm": 0.312, "abbe_number": null, "onset_of_direct_absorption_at_1_per_μm_eV": 1.65, "onset_above_band_gap_eV": 0.12, "onset_of_direct_absorption_at_10_per_μm_eV": 2.06, "direct_absorption_at_589_nm_per_μm": 15, "efficiency_of_an_ideal_solar_cell_0.5_μm_thick_by_direct_absorption_percent": 27.0}, "structure": {"cell": {"a": 7.021, "c": 12.717}, "sites": [["Na", "2c", "1/3", "2/3", 0.25], ["Ag", "2b", 0, 0, 0], ["Pu", "2d", "2/3", "1/3", 0.25], ["Br", "12i", 0.0164, 0.3473, 0.622]], "relaxed_in": "r²SCAN+rVV10", "starting_structure": "a calculated one from the Alexandria database"}, "ground_state": {"method": "r²SCAN+rVV10", "program": "dft", "energy_above_hull_meV_per_atom": 10, "magnetic_order": "ferromagnetic"}, "notes_on_the_results": {"notes": ["Every transition is moved up by 0.99 eV, which makes the least direct gap 1.61 eV, as in HSE06. The band gap in HSE06 is 1.53 eV, and without phonons nothing is absorbed between the two.", "The transition across r²SCAN+rVV10's least direct gap, at M, is weak: its Kane energy 2|p|²/m is 0.01 eV, as a mean over polarisations (0.02 across c and 0.00 along c). No transition at that point up to 3.0 eV higher has a mean Kane energy of 1 eV.", "The polarisations' onsets lie close together: their spread, from where one reaches 1 per μm to where all do, is 0.07 eV.", "Up to 9 eV, the mean ε₂, smoothed by 0.1 eV, has 5 peaks, of which the lowest in energy and the most prominent are 2.8 at 2.2 eV, 1.6 at 4.1 eV, 3.1 at 5.5 eV and 3.3 at 6.9 eV.", "Light of 589 nm lies above the direct gap, so the index there is the real part of a complex one, which we haven't tested and which can change fast with the wavelength. The mean index doesn't rise from 656 nm to 486, where it is 2.44 and 1.89, so it has no Abbe number.", "Sunlight (AM1.5G) offers 28.1 mA/cm² above the band gap of 1.53 eV, of which a film 500 nm thick on a mirror, with no reflection at its front, absorbs 24.0 by direct transitions. With only the radiative loss of a perfect absorber with that gap, a film's efficiency would be 27.0%. That is as uncertain as the absorption near the edge.", "The shift exceeds the gap that it corrects, so the strength of the absorption near the edge is uncertain. Where that absorption is strong, the index is uncertain too, even at long wavelengths. In a magnet one shift for all transitions is crude, and those within an ion's own shell, which colour many such crystals, are missing. With Pu, spin–orbit coupling could lower the edge by anything from almost nothing to about 1.2 eV, and no value from this spectrum is corrected for that. If p, d or f levels of Pu form a band edge, spin–orbit coupling mixes them, which can brighten a weak or forbidden transition, though not one that parity forbids. r²SCAN+rVV10 misplaces the f levels of Pu, so the transitions from or to them are unreliable.", "The remaining notes are on the crystal's structure and ground state.", "The ground state's moments on plutonium are the spins alone, without the orbital moments that spin–orbit coupling brings. The real moments on plutonium, and their order, may be quite different, or they may vanish."]}, "run_times": {"this_property": ["HSE06 single point with band energies (18 atoms, 18 k-points, bands at 2 k-points, spin-polarised): 13 min on 16 vCPUs (Intel Xeon).", "HSE06 single point with band energies (18 atoms, 18 k-points, bands at 2 k-points, spin-polarised): 10 min on 32 vCPUs (Intel Xeon).", "PBEsol+U single point, 2 runs (18 atoms, 2×2×2 k-mesh, spin-polarised): 41 s to 3.7 min each on 4 vCPUs (Intel Xeon).", "PBEsol+U search for the lowest filling of the orbitals (18 atoms, 2×2×2 k-mesh, spin-polarised, light settings): 8.2 min on 4 vCPUs (Intel Xeon).", "r²SCAN+rVV10 single point with independent-particle optics, 2 runs (18 atoms, 108 k-points, spin-polarised): 97 s (1 k-point for the optics, 53 empty bands) and 21 min (119 empty bands, k·p interpolation between the k-points) on 16 vCPUs (Intel Xeon).", "Together these used 16 vCPU-hours."]}}